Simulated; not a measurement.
{"formula": "Ba2Mg2Bi3", "space_group": "C2/m", "property": "band gap under pressure", "method": {"name": "r²SCAN+rVV10, from cells of slightly less and more volume with the shape and atoms relaxed, at 0 K", "program": "dft", "known_error": "In our tests of r²SCAN on nine mostly stiff crystals without moments, the gap's dE/d ln V was on average 1.0 eV from the measured one and its dE/dP 7 meV per GPa, though a soft crystal's error per GPa can be many times that."}, "notes": ["The remaining notes are on the crystal's structure and ground state.", "The ground state's two gaps alone don't show whether spin–orbit coupling has inverted the bands.", "Without spin–orbit coupling, the gap in r²SCAN+rVV10 of a compound of Pb, Bi or Po can be far wider than the real one, as it is in PbTe and Bi₂Te₃.", "With spin–orbit coupling a gap in r²SCAN+rVV10 is usually too narrow, unless the bands are inverted, so it needn't be nearer the real one than the gap without."], "caution": "Some of these results are doubtful; see the notes after them.", "structure": {"cell": {"a": 18.401, "b": 4.911, "c": 13.713, "beta": 126.1}, "sites": [["Ba", "4i", 0.1052, 0, 0.4526], ["Ba", "4i", 0.2344, 0, 0.8361], ["Mg", "4i", 0.0852, 0, 0.1536], ["Mg", "4i", 0.4641, 0, 0.1851], ["Bi", "4i", 0.1131, 0, 0.9614], ["Bi", "4i", 0.3437, 0, 0.6944], ["Bi", "4i", 0.4202, 0, 0.3686]], "relaxed_in": "r²SCAN+rVV10", "starting_structure": "a calculated one from the Alexandria database"}, "values": {"gap_slope_with_pressure_meV_per_GPa": 17.7, "gap_slope_with_log_volume_eV": -0.6, "least_direct_gap_slope_with_log_volume_eV": -0.59, "hydrostatic_bulk_modulus_GPa": 33.9}, "ground_state": {"method": "r²SCAN+rVV10", "program": "dft", "energy_above_hull_meV_per_atom": 3, "band_gap_eV": 0.28, "band_gap_with_spin_orbit_eV": 0.06, "magnetic_order": "none"}, "notes_on_the_results": {"notes": ["With 1% less and more volume (steps of 0.01 in ln V), and the shape and atoms relaxed, the pressure changes by +0.35 and −0.33 GPa, which is a bulk modulus of 33.9 GPa. Each 1% of volume changes a by 0.35%, b by 0.29% and c by 0.33%, and the angles too.", "The r²SCAN+rVV10 gap changes by +6 meV when squeezed and by −6 meV when stretched, so dE/d ln V is −0.60 eV and dE/dP is 17.7 meV per GPa.", "The least direct gap changes by +6 meV when squeezed and by −6 meV when stretched, so its dE/d ln V is −0.59 eV and its dE/dP is 17.5 meV per GPa.", "A slope of under 1 eV in the volume is within the method's error, so even its sign is unsure.", "Spin–orbit coupling more than halves the gap in r²SCAN+rVV10, so these values, which leave it out, may be far off."]}, "run_times": {"this_property": ["r²SCAN+rVV10 relaxation in a fixed cell, 7 runs (14 atoms, 80 k-points): from 14 s (1 step) to 55 s (5 steps) on 16 vCPUs, summing to 3.0 min.", "r²SCAN+rVV10 single point with band energies, 3 runs (14 atoms, 54 k-points, bands at 93 k-points): 11 to 27 s each on 16 vCPUs, summing to 65 s.", "Together these used 66 vCPU-minutes."]}}